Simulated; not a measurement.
{"formula": "CsFeP2O7", "space_group": "P2_1/c", "property": "band gap and magnetic moments under pressure", "method": {"name": "r²SCAN+U (U = 2.5 eV on Fe), from cells of slightly less and more volume with the shape and atoms relaxed, at 0 K", "program": "dft", "known_error": "In our tests of r²SCAN on nine mostly stiff crystals without moments, the gap's dE/d ln V was on average 1.0 eV from the measured one and its dE/dP 7 meV per GPa, though a soft crystal's error per GPa can be many times that, and those tests say nothing of a magnet's slopes."}, "notes": ["The remaining notes are on the crystal's structure and ground state.", "In our tests on oxides, the gap in r²SCAN with a U missed measured ones by 0.5 eV on average, and was about as often too wide as too narrow.", "r²SCAN+U can choose the wrong magnetic order, or give one to a crystal that really has none."], "structure": {"cell": {"a": 7.712, "b": 9.997, "c": 8.43, "beta": 104.81}, "sites": [["Cs", "4e", 0.1961, 0.2049, 0.0389], ["Fe", "4e", 0.2402, 0.6008, 0.2585], ["P", "4e", 0.1317, 0.5925, 0.8341], ["P", "4e", 0.4234, 0.6258, 0.6815], ["O", "4e", 0.0117, 0.5005, 0.2651], ["O", "4e", 0.0941, 0.7349, 0.77], ["O", "4e", 0.1584, 0.5805, 0.0164], ["O", "4e", 0.3178, 0.5465, 0.7963], ["O", "4e", 0.3183, 0.6007, 0.5068], ["O", "4e", 0.3893, 0.0665, 0.7732], ["O", "4e", 0.433, 0.7273, 0.2322]], "relaxed_in": "r²SCAN+U (U = 2.5 eV on Fe)", "starting_structure": "a measured one from the Crystallography Open Database"}, "values": {"gap_slope_with_pressure_meV_per_GPa": 40.8, "gap_slope_with_log_volume_eV": -2.52, "least_direct_gap_slope_with_log_volume_eV": -2.59, "log_moment_slope_with_log_volume": 0.0, "hydrostatic_bulk_modulus_GPa": 61.7}, "ground_state": {"method": "r²SCAN+U", "program": "dft", "energy_above_hull_meV_per_atom": 0, "band_gap_eV": 2.79, "magnetic_order": "antiferromagnetic"}, "notes_on_the_results": {"notes": ["With 2% less and more volume (steps of 0.02 in ln V), and the shape and atoms relaxed, in the same magnetic order, the pressure changes by +1.29 and −1.18 GPa, which is a bulk modulus of 61.7 GPa. Each 1% of volume changes a by 0.40%, b by 0.33% and c by 0.28%, and the angles too.", "The r²SCAN+U gap changes by +50 meV when squeezed and by −51 meV when stretched, so dE/d ln V is −2.52 eV and dE/dP is 40.8 meV per GPa.", "The least direct gap changes by +51 meV when squeezed and by −53 meV when stretched, so its dE/d ln V is −2.59 eV and its dE/dP is 42.0 meV per GPa.", "The integral of the spin density's size, which is 0.45 μB per atom, changes by 0.00% when squeezed and by 0.00% when stretched, so d ln m/d ln V is 0.00."]}, "run_times": {"this_property": ["r²SCAN+U relaxation in a fixed cell, 9 runs (44 atoms, 72 k-points, spin-polarised): from 2.2 min (4 steps) to 6.6 min (6 steps) on 16 vCPUs, summing to 40 min.", "r²SCAN+U single point with band energies, 3 runs (44 atoms, 72 k-points, bands at 58 k-points, spin-polarised): 90 s to 9.0 min each on 16 vCPUs, summing to 13 min.", "Together these used 14 vCPU-hours."]}}